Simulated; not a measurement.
{"formula": "ZnCo2O4", "space_group": "Fd-3m", "property": "the optical frequencies, with the atoms that move in each", "method": {"name": "lattice dynamics at Γ, starting from the crystal as relaxed in HSEsol", "program": "our DFT code", "run_in": "HSEsol", "as_run": ["Our DFT code calculated the vibrations at Γ by perturbation theory in HSEsol, for the relaxed crystal. The force constants come from a coarser k-mesh than usual, and are corrected by the change that r²SCAN shows between the two."], "in_general": "The harmonic frequencies at the zone centre of the primitive cell are calculated in the ground state's own method and magnetic order, for a metal or an insulator. They leave out the longitudinal shift, anharmonicity and the rest of the zone, so they can't show that a crystal is stable. Against 15 or more crystals' measurements, r²SCAN's and HSE06's highest frequency was typically 2 or 3% off, more if soft. Our DFT code gives the force constants, or VASP the forces on displaced atoms, from which our own scripts take them. The scripts impose the crystal's symmetry and the acoustic sum rule, and find the modes."}, "notes": ["Our DFT code calculated the vibrations at Γ by perturbation theory in HSEsol, for the relaxed crystal. The force constants come from a coarser k-mesh than usual, and are corrected by the change that r²SCAN shows between the two."], "values": {"lowest_optical_vibration_at_Γ_in_cm⁻¹": 194, "highest_vibration_at_Γ_without_the_longitudinal_shift_in_cm⁻¹": 767}, "structure": {"origin_choice": 2, "cell": {"a": 7.978}, "sites": [["Zn", "8a", 0.125, 0.125, 0.125], ["Co", "16d", 0.5, 0.5, 0.5], ["O", "32e", 0.2646, 0.2646, 0.2646]], "relaxed_in": "HSEsol", "starting_structure": "a calculated one from the Materials Project"}, "notes_on_the_results": {"notes": ["Optical vibrations at Γ in cm⁻¹, each with the element that has the largest share of its kinetic energy: 194 (×3, 95% Zn), 213 (×3, 64% Zn), 259 (×3, 75% Co), 395 (×2, 97% Co), 414 (×3, 82% Co), 507 (×3, 100% O), 509 (100% Co), 543 (×2, 100% O), 559 (×2, 97% O), 565 (×3, 75% O), 571 (×3, 97% O), 608 (×3, 71% O), 674 (×3, 98% O), 709 (×3, 82% O), 735 (100% O), 767 (100% O). In a polar crystal these are the transverse frequencies.", "Each element's frequency in cm⁻¹, if one of its atoms moved in every primitive cell, all in step, with the other atoms held, as a root mean square over sites and directions: Zn 228, Co 407 and O 587. The root mean square of all the frequencies at Γ, with the three acoustic ones as zero, is 502 cm⁻¹."]}, "run_times": {"this_calculation": ["Our DFT code, HSEsol DFPT Γ-point phonons with their ground state (14 atoms, 4×4×4 k-mesh): 3.9 min on 16 vCPUs (AMD EPYC).", "Our DFT code, r²SCAN DFPT Γ-point phonons with their ground state (14 atoms, 4×4×4 k-mesh): 26 s on 4 vCPUs (AMD EPYC).", "Our DFT code, r²SCAN DFPT Γ-point phonons with their ground state (14 atoms, 5×5×5 k-mesh): 18 s on 16 vCPUs (AMD EPYC).", "Together these used 69 vCPU-minutes."]}}